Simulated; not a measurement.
{"formula": "Al(OH)2I·2H2O", "space_group": "C2/c", "property": "band gap under pressure", "method": {"name": "r²SCAN+rVV10, from cells of slightly less and more volume with the shape and atoms relaxed, at 0 K", "program": "dft", "known_error": "In our tests of r²SCAN on nine mostly stiff crystals without moments, the gap's dE/d ln V was on average 1.0 eV from the measured one and its dE/dP 7 meV per GPa, though a soft crystal's error per GPa can be many times that."}, "notes": ["Its molecules, chains or layers are only weakly bound to one another, so the modulus, and any slope per GPa, is rough.", "The slopes leave out spin–orbit coupling, which can change them.", "The remaining notes are on the crystal's structure and ground state.", "The gap in r²SCAN+rVV10 is typically 20 to 30% too narrow, by our tests.", "With spin–orbit coupling a gap in r²SCAN+rVV10 is usually too narrow, so it needn't be nearer the real one than the gap without."], "caution": "Some of these results are doubtful; see the notes after them.", "values": {"gap_slope_with_pressure_meV_per_GPa": null, "gap_slope_with_log_volume_eV": null, "least_direct_gap_slope_with_log_volume_eV": -1.41, "hydrostatic_bulk_modulus_GPa": 20.4}, "structure": {"cell": {"a": 9.546, "b": 13.448, "c": 5.171, "beta": 121.73}, "sites": [["Al", "4e", 0, 0.0489, 0.25], ["O", "8f", 0.122, 0.0396, 0.6691], ["O", "8f", 0.1388, 0.1605, 0.2744], ["H", "8f", 0.0899, 0.2127, 0.1188], ["H", "8f", 0.2239, 0.0721, 0.8126], ["H", "8f", 0.2455, 0.1457, 0.2998], ["I", "4e", 0, 0.6468, 0.25]], "relaxed_in": "r²SCAN+rVV10", "starting_structure": "a measured one from the Crystallography Open Database"}, "ground_state": {"method": "r²SCAN+rVV10", "program": "dft", "energy_above_hull_meV_per_atom": 0, "band_gap_eV": 4.86, "band_gap_with_spin_orbit_eV": 4.62, "magnetic_order": "none"}, "notes_on_the_results": {"notes": ["With 2% less and more volume (steps of 0.02 in ln V), and the shape and atoms relaxed, the pressure changes by +0.42 and −0.39 GPa, which is a bulk modulus of 20.4 GPa. Each 1% of volume changes a by 0.19%, b by 0.85% and c by 0.13%, and the angles too.", "The r²SCAN+rVV10 gap changes by +26 meV when squeezed and by −36 meV when stretched. Those make no single slope, as the top of the valence bands moves to another k-point when stretched. The squeezed side alone gives a dE/d ln V of −1.31 eV and the stretched side −1.78, and neither counts as a result.", "The least direct gap changes by +26 meV when squeezed and by −30 meV when stretched, so its dE/d ln V is −1.41 eV and its dE/dP is 69.3 meV per GPa."]}, "run_times": {"this_property": ["r²SCAN+rVV10 relaxation in a fixed cell, 9 runs (24 atoms, 135 k-points): from 12 s (1 step) to 26 s (6 steps) on 16 vCPUs (AMD EPYC), summing to 3.2 min.", "r²SCAN+rVV10 single point with band energies, 3 runs (24 atoms, 45 k-points): from 8 s to 10 s (both of those: bands at 54 k-points) on 16 vCPUs (AMD EPYC), summing to 27 s.", "Together these used 58 vCPU-minutes."]}}